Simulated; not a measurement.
{"step": "BF* + H* → HF* + B*", "face": "Ru(0001)", "about": "Part of a network of reactions for the thermal atomic layer deposition of Ru on itself. The slab was cut from the crystal at rev-vdW-DF2's lattice (a = 2.711, c = 4.276 Å), and is 6.4 Å thick, with its lowest 50% of atoms held. In rev-vdW-DF2's tests of this slab with Cl, CO and an adatom, a finer k-mesh than the energies' moved an energy of adsorption by up to 0.01 eV (0.5%), a wider cell (where the site was the same) by 0.01 eV (0.6%), and more held layers by 0.07 eV (3.3%), where the percentages are of those energies' mean size.", "method": "Plane-wave PAW DFT in our DFT code. rev-vdW-DF2 made the structures and vibrations, from starts that learned potentials proposed, and r²SCAN+rVV10, optB88-vdW and RPBE are single points on those structures. optB88-vdW is close kin to rev-vdW-DF2, so their agreement shows little, and RPBE has no dispersion, so it binds large fragments too weakly. A star marks what is adsorbed. Each fragment is alone in its cell on a clean face, where a film that grows is crowded and rough. Energies are electronic, with no zero-point energy unless they say so. The slab is Ru64, with its lowest 32 atoms held, in a cell of 1.02 nm² by 25 Å, with a dipole correction. Its k-mesh is 2×2 shifted for structures and 3×3 shifted for energies, which are extrapolated from a Gaussian smearing of 0.2 eV. Each energy had a search for lower electronic states. rev-vdW-DF2's also tested for a magnet, and the other methods have spin only where it found one. Wavenumbers are with the slab held still, so by the reduced mass the stretch of a bond to one of its atoms is too low, by up to about half where that atom is much the lighter. Reactants and products are each at their lowest found, and apart, from runs that aren't among those timed here. Atoms count as bonded within 1.22 times the sum of their covalent radii plus 0.1 Å, and hollows of different stacking aren't told apart.", "search": "The learned potential PET-MAD began 18 scans and 40 guesses with the bonds half made, and refined the lowest, which it also tried at 24 other places. Another learned potential climbed from 32 copies of the lowest tops. DFT tried 1 of the lowest paths, and a lower one may exist. Moves between sites and conformers are taken to be faster than the step. One calculator jumped between all these structures, which is the likely cause of any warning on its trajectory's energy.", "known_errors": ["Against 15 barriers of small molecules on Ru, Rh, Ir and NiAl, derived from measurements (three are those of functionals that match molecular beams, one of them RPBE), the mean absolute error was 0.41 eV (46% of the mean size) in rev-vdW-DF2, 0.50 (55%) in r²SCAN+rVV10, 0.35 (39%) in optB88-vdW and 0.16 (18%) in RPBE. On average rev-vdW-DF2 put the 7 from the gas 0.56 eV (77%) too low, the 5 splittings on the surface 0.29 eV (31%) too low and the 3 recombinations 0.28 eV (22%) too high. In rev-vdW-DF2, 29 differences between them of over 0.2 eV (0.87 on average) were 58% off, and 86% had the right sign. So rev-vdW-DF2 missed our pass mark (0.2 eV and 25%, with differences under 50% off and 85% right in sign). RPBE met it. Trends between faces are barely tested. No measured case had a halogen, a precursor or a large ligand, or was on Mo or a silicide.", "A random 162 steps were searched again on PET-MAD alone, about three times as hard and from another seed. In rev-vdW-DF2 its top was over 0.1 eV lower (about 14% of a typical barrier) in 24, and that much higher in 11. Only 10 of the lower ones were converged saddles that lead to the products, and those were at most 0.5 eV lower.", "As a test of the program alone, VASP made r²SCAN+rVV10 single points on the same structures for 1099 steps of smaller fragments without spin. Its barriers differed from our DFT code's by a mean 0.004 eV (0.6% of their mean size), and by at most 0.03."], "outcome": "The top is a saddle that was converged on DFT's forces, with a negative curvature along its mode. DFT relaxations from its two sides gave the structures before and after it. Those could stop at 0.05 eV/Å, so either may be a shelf and no true minimum.", "top_above_the_reactants_eV": {"rev-vdW-DF2": 2.47, "r²SCAN+rVV10": 2.6, "optB88-vdW": 2.51, "RPBE": 2.47, "range": "0.13 eV, 5% of their mean size (0.13 eV without RPBE)"}, "reaction_energy_eV": {"rev-vdW-DF2": 2.12, "r²SCAN+rVV10": 2.14, "optB88-vdW": 2.11, "RPBE": 2.08, "range": "0.06 eV, 3% of their mean size (0.03 eV without RPBE)", "signs": "agree"}, "rates": {"about": "By transition-state theory, at kT/h over the highest in free energy of the top and the two sides, with no tunnelling, diffusion or count of equivalent paths. Where two fragments meet, a constant is per site, and is to be multiplied by both coverages. The adsorbate's atoms vibrate harmonically on a rigid slab, with imaginary modes and those under 50 cm⁻¹ raised to that, which understates the entropy of what is loosely bound.", "°C": [200, 300, 400], "forward": {"rev-vdW-DF2_zero_point_change_to_the_top_eV": -0.04, "rev-vdW-DF2_prefactor_over_the_top_at_300_°C_per_s": "1.3e+13", "log10_rate_constant_per_s": {"rev-vdW-DF2": [-12.8, -8.2, -5.0], "r²SCAN+rVV10": [-14.2, -9.4, -6.0], "optB88-vdW": [-13.2, -8.6, -5.3], "RPBE": [-12.7, -8.2, -5.0], "range": [1.5, 1.2, 1.0], "range_without_RPBE": [1.4, 1.2, 1.0]}}, "backward": {"rev-vdW-DF2_zero_point_change_to_the_top_eV": -0.09, "rev-vdW-DF2_prefactor_over_the_top_at_300_°C_per_s": "8.5e+11", "log10_rate_constant_per_s": {"rev-vdW-DF2": [9.2, 9.7, 10.0], "r²SCAN+rVV10": [7.9, 8.6, 9.1], "optB88-vdW": [8.6, 9.2, 9.6], "RPBE": [8.8, 9.3, 9.7], "range": [1.3, 1.1, 0.9], "range_without_RPBE": [1.3, 1.1, 0.9]}}}, "in_rev-vdW-DF2": {"apart": {"BF*": "B to 3 Ru", "H*": "H to 3 Ru", "B*": "B to 3 Ru", "HF*": "no bond to the slab"}, "along_the_path": {"before": {"eV_against_the_top_on_the_structures_mesh": -2.5, "parting_B1–F2_Å": 1.32, "forming_F2–H3_Å": 3.58, "bonded": "B to 3 Ru; H to 3 Ru"}, "top": {"eV_against_the_top_on_the_structures_mesh": 0.0, "parting_B1–F2_Å": 1.65, "forming_F2–H3_Å": 1.06, "bonded": "B to 3 Ru"}, "after": {"eV_against_the_top_on_the_structures_mesh": -0.39, "parting_B1–F2_Å": 4.01, "forming_F2–H3_Å": 0.96, "bonded": "B to 3 Ru"}}, "at_the_top": {"bonds_to_the_slab_Å": {"B1–Ru(s)": [2.07, 2.07, 2.07]}, "own_bonds_Å": {"B1–F2": 1.65, "F2–H3": 1.06}, "bader_charge_e": 0.15, "bader_charges_e": {"B1": 0.36, "F2": -0.74, "H3": 0.54}, "work_function_eV": {"clean": 5.3, "with_it": 5.21}, "d_band_centre_of_the_bonded_atoms_when_clean_eV": -1.46, "largest_move_of_a_slab_atom_Å": 0.11, "wavenumbers_cm-1": "655i 78 133 311 363 426 486 633 1872", "structure_Å": "B1 0.00 0.00 1.29; F2 0.50 -0.29 2.84; H3 1.28 -0.75 2.28; Ru(s) -1.45 -0.82 0.07; Ru(s) 1.42 -0.82 0.04; Ru(s) -0.02 1.66 0.07"}}, "run_times": ["a search for a fragment's poses with the learned potential PET-MAD (66 atoms): 115 s on 16 vCPUs (Intel Xeon).", "a search for a step's saddles with the learned potential PET-MAD (67 atoms): 1,690 s on 16 vCPUs (Intel Xeon).", "rev-vdW-DF2 search for a saddle and its ends in our DFT code, with the learned potential PET-MAD choosing the steps (67 atoms): 1,857 s on 16 vCPUs (Intel Xeon).", "rev-vdW-DF2 relaxation of a slab in our DFT code (64 atoms): 29 s on 16 vCPUs (AMD EPYC).", "rev-vdW-DF2 single point on a slab in our DFT code, with a search for lower electronic states, 3 runs (64 to 67 atoms): 18 to 373 s each on 16 vCPUs (AMD EPYC).", "r²SCAN+rVV10 single point on a slab in our DFT code, with a search for lower electronic states, 2 runs (64 to 67 atoms): 115 to 147 s each on 16 vCPUs (AMD EPYC).", "optB88-vdW single point on a slab in our DFT code, with a search for lower electronic states, 2 runs (64 to 67 atoms): 35 to 118 s each on 16 vCPUs (AMD EPYC, Intel Xeon).", "RPBE single point on a slab in our DFT code, with a search for lower electronic states, 2 runs (64 to 67 atoms): 31 to 104 s each on 16 vCPUs (AMD EPYC, Intel Xeon).", "searches for saddles and their ends with a learned potential, and not DFT (67 atoms): 30 s on one shared H100.", "rev-vdW-DF2 force constants of an adsorbate by finite differences in our DFT code (67 atoms): 232 s on 16 vCPUs (AMD EPYC)."]}